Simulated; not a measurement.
{"formula": "Cr5Si3", "space_group": "I4/mcm", "property": "relaxed structure and ground state", "method": {"name": "PBEsol", "program": "VASP 6.6.1", "in_general": "The crystal is relaxed with density functional theory in VASP, a plane-wave PAW code, using PBEsol, a GGA functional, with spin. DFT starts from a learned potential's guess (PET-MAD or PET-OMat) where that lies near the starting structure, and from the starting structure too where the guess goes far. A few collinear magnetic orders are tried wherever a moment survives, and the relaxation keeps the starting symmetry unless such an order lowers it. All this is at 0 K, for perfectly ordered crystals, without zero-point energy, spin–orbit coupling, a Hubbard U or long-range dispersion forces. VASP gives the energies, forces and stresses, and our own optimiser moves the atoms and the cell, with the stress corrected for the finite cutoff."}, "structure": {"cell": {"a": 8.988, "c": 4.532}, "sites": [["Cr", "4b", 0, 0.5, 0.25], ["Cr", "16k", 0.0759, 0.2284, 0], ["Si", "4a", 0, 0, 0.25], ["Si", "8h", 0.1677, 0.6677, 0]], "relaxed_in": "PBEsol", "starting_structure": "a measured one from the Crystallography Open Database", "before_relaxation": {"space_group": "I4/mcm", "cell": {"a": 9.17, "c": 4.636}, "sites": [["Cr", "4b", 0, 0.5, 0.25], ["Cr", "16k", 0.075, 0.224, 0], ["Si", "4a", 0, 0, 0.25], ["Si", "8h", 0.165, 0.665, 0]]}}, "values": {"volume_Å3_per_atom": 11.44, "density_g_per_cm3": 6.25, "formation_energy_eV_per_atom": -0.365, "band_gap_eV": 0.0, "magnetic_order": "none"}, "measured": ["Measured at an unlisted temperature: a = 9.170 Å and c = 4.636 Å (Dauben et al., Journal of Physical Chemistry 60, 443, 1956; COD 1527284). The relaxed volume is 6.1% smaller. In the measured cell, the relaxed fractional coordinates put every atom within 0.05 Å of its measured place."], "notes_on_the_results": {"notes": ["Relaxed Cr₅Si₃: space group I4/mcm, 16 atoms in the primitive cell, 11.44 Å³ per atom, 6.25 g/cm³", "Neighbours: Cr1 has 10 Cr (2 at 2.27 and 8 at 2.78 Å) and 4 Si at 2.41 Å. Cr2 has 6 Si at 2.37 to 2.59 Å and 9 Cr at 2.49 to 3.06 Å. Si1 has 2 Si at 2.27 Å and 8 Cr at 2.44 Å. Si2 has 10 Cr at 2.37 to 2.59 Å.", "Formation energy: −0.365 eV per atom, from bcc Cr (space group Im-3m) and Si (space group Fd-3m).", "Magnetism: no moments. No lower state came from starting with parallel or opposed spins.", "Band gap (PBEsol): none, so it is a metal. The density of states at the Fermi level, averaged over about 0.1 eV, is 0.85 per eV per atom."]}, "run_times": {"this_calculation": ["VASP, PBEsol single point, 17 runs: from 42 s (16 atoms, 24 k-points, spin-polarised, light settings) to 12 min (32 atoms, 80 k-points, spin-polarised, light settings) on 32 vCPUs, summing to 62 min.", "The learned potential PET-OMat, finite-difference Hessian to precondition DFT's relaxation, 3 runs (16 atoms): 10 to 11 s each on 4 vCPUs (AMD EPYC), summing to 31 s.", "VASP, PBEsol relaxation, 3 runs (16 atoms, 160 k-points): from 2.9 min (4 steps) to 16 min (spin-polarised, 5 steps) on 32 vCPUs (AMD EPYC), summing to 32 min.", "VASP, PBEsol single point with band energies (16 atoms, 320 k-points, bands at 82 k-points): 4.3 min on 32 vCPUs (AMD EPYC).", "Together these used 52 vCPU-hours."]}}